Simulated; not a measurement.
{"reaction": "MoOF4 + H2 → Mo(O)HF3 + HF", "what": "Exchange of F in tetrafluorooxomolybdenum with H2, in the gas", "about": "Each species is calculated as one uncharged molecule in vacuum, in its lowest form found, whatever its form in a real solid, liquid or vapour. Molecules are chosen to fill series, and some have never been made.", "series": ["Exchange of X in Mo(O)X4 with H2, in the gas", "Exchange of F in MoOF4 with a co-reactant, in the gas"], "method": {"program": "The DFT code, in Gaussian basis sets, with all electrons and scalar relativity (X2C).", "structures": "Shapes, conformers and spins were searched with the learned potential OrbMol-v2. The lowest few of each spin were then relaxed in PBE0-D3(BJ), which also gave the harmonic vibrations. That used x2c-TZVPPall on C and H, and the energies' basis on other atoms.", "energies": "Single points on those structures, each with a search for lower electronic states, in x2c-TZVPPall (quadruple zeta from K on) with added diffuse functions, and with no counterpoise correction. Open shells are unrestricted, and so is a singlet where that lowers it. Each species has the spin that is lowest in ωB97M-V, which is the main method. ωB97M(2) is a double hybrid.", "CCSD(T)": "On restricted Hartree–Fock orbitals, in x2c-TZVPPall, plus MP2's change on going to x2c-QZVPPall with added diffuse functions. Hf to Hg instead have cc-pwCVTZ-PP and cc-pwCVQZ-PP, with core potentials. The valence is correlated, with any shells just under it, and the rest is frozen. It isn't extrapolated to a complete basis.", "thermal_terms": "An ideal gas at 1 bar, of rigid rotors with PBE0-D3(BJ)'s unscaled harmonic vibrations. The entropy of modes under about 100 cm⁻¹ is damped by Grimme's formula. Only one conformer counts, so entropies and free energies of floppy molecules are rough. All the methods share these terms, and the spin–orbit shift.", "charges_and_bond_orders": "Intrinsic charges and spin populations come from the DFT code's own form of intrinsic atomic orbitals, and bond orders are Wiberg–Mayer indices in similar orbitals.", "spin_orbit_coupling": "Its shift is that of self-consistent two-component PBE0, in a triple-zeta basis with spin–orbit core potentials on heavy atoms. A light degenerate radical has its first-order lowering instead, and a free F, Cl or Br atom has its hydride's shift plus that lowering (an atom's from the DFT code's built-in PBE atom)."}, "check_against_measurements": "This reaction counts as unchecked, as the check had too few cases like it. On 30 measured exchange enthalpies (nearly all the mean, per ligand, of replacing all of a centre's halides, methyls or hydrides with HF or water), ωB97M-V is off by a mean of 5 kJ/mol (11%), and passes the marks that were set beforehand.", "check_of_the_search": "Of 139 random reactions that were searched again, with 2.5 times the effort and other random starts, 0 of 263 species and 2 of 32 saddles came out over 4 kJ/mol lower. The largest fall in a barrier was 41 kJ/mol (13%). The reaction enthalpies moved by a mean of 0.1 kJ/mol (0.04%). That leaves out 1 whose repeat hadn't ended.", "products_less_reactants": {"enthalpy_at_298_K_kJ_per_mol": {"ωB97M-V": 100.7, "PBE0-D3(BJ)": 98.9, "r²SCAN-D4": 125.9, "ωB97M(2)": 107.6, "CCSD(T)": 93.7}, "agreement": "The 5 values agree on its sign. They span 32 kJ/mol, or 32% of ωB97M-V's.", "its_parts_kJ_per_mol": {"ωB97M-V electronic energy": 90.9, "spin–orbit shift": -0.1, "PBE0-D3(BJ) zero-point energy": 12.0, "heating to 298 K": -2.1}, "PBE0-D3(BJ)_entropy_at_298_K_J_per_mol_K": 38, "ωB97M-V_Gibbs_energy_at_1_bar_kJ_per_mol": {"298 K": 89, "500 K": 82, "700 K": 75}, "D3(BJ)_dispersion's_part_of_PBE0's_value_kJ_per_mol": 0.5}, "barrier": {"path": "One step, in the reactant's spin, in which one molecule of the co-reactant binds to the centre, and passes a hydrogen to the leaving ligand's donor atom. No other mechanism was searched, and one may be faster.", "search": "It's the lowest found in 16 tries with the learned potential OrbMol-v2, refined in PBE0-D3(BJ). It was followed downhill to both sides in PBE0-D3(BJ) too.", "check_against_measurements": "This kind of step is unchecked, as the check had no such case. A check on 9 measured activation energies (of β-hydride elimination from alkyls of B, Al and Ga, and of the decay of SiH4, Si2H6 and GeH4) missed its marks, as only 5 gave a saddle in PBE0. With ωB97M-V added for such saddles, 9 of the same cases give one, and ωB97M-V is off by a mean of 10 kJ/mol (6.3%), and most on Si2H6, whose saddle lies under its products. Its changes between like molecules are 83% off, and too few are clear for a verdict.", "from_the_separate_reactants_to_the_saddle_without_tunnelling": {"enthalpy_at_298_K_kJ_per_mol": {"ωB97M-V": 166.9, "PBE0-D3(BJ)": 155.4, "r²SCAN-D4": 157.2, "ωB97M(2)": 165.0, "CCSD(T)": 164.5}, "agreement": "The 5 values agree on its sign. They span 11 kJ/mol, or 7% of ωB97M-V's.", "its_parts_kJ_per_mol": {"ωB97M-V electronic energy": 163.2, "spin–orbit shift": 0.0, "PBE0-D3(BJ) zero-point energy": 11.3, "heating to 298 K": -7.6}, "PBE0-D3(BJ)_entropy_at_298_K_J_per_mol_K": -111, "ωB97M-V_Gibbs_energy_at_1_bar_kJ_per_mol": {"298 K": 200, "500 K": 223, "700 K": 247}, "D3(BJ)_dispersion's_part_of_PBE0's_value_kJ_per_mol": -4.0}, "saddle_in_PBE0-D3(BJ)": {"imaginary_wavenumber_cm⁻¹": 891, "breaking": [{"bond": "H–H", "length_Å": 1.02, "order": 0.4}, {"bond": "Mo–F", "length_Å": 2.151, "order": 0.32}], "forming": [{"bond": "F–H", "length_Å": 1.14, "order": 0.36}, {"bond": "Mo–H", "length_Å": 1.932, "order": 0.34}], "moving_hydrogen's_intrinsic_charge_e": 0.32, "centre's_intrinsic_charge_e": 2.03, "atoms_Å": "Mo 0.000 0.000 0.000; O 0.563 -1.093 -1.086; F -1.093 -1.028 1.046; F 1.657 -0.797 1.117; F 1.044 1.460 -0.351; F -1.437 0.803 -0.768; H 0.361 0.684 1.770; H 1.121 0.005 1.725"}}, "rates": {"method": "Transition-state theory for this one path, with no tunnelling or recrossing, for a free precursor molecule in 100 Pa of the co-reactant. It's capped where the step or its reverse would outrun the collisions of hard spheres 5 Å across. It's the forward rate alone, in the high-pressure limit, so a small molecule at a reactor's pressure can be far slower, and a surface far faster. The rates aren't checked against measurements, and an error of 10 kJ/mol changes one 8-fold at 300 °C. The methods share their entropies, whose error can be tenfold too, and isn't in the spread.", "200 °C": {"log10_of_the_rate_per_s": {"ωB97M-V": -14.3, "PBE0-D3(BJ)": -13.0, "r²SCAN-D4": -13.2, "ωB97M(2)": -14.1, "CCSD(T)": -14.0}, "spread_across_methods_in_powers_of_ten": 1.3, "in_ωB97M-V": {"set_by": "the saddle", "ΔH_kJ_per_mol": 164, "log10_of_the_prefactor_of_exp(−ΔH/RT)_per_s": 3.8}}, "300 °C": {"log10_of_the_rate_per_s": {"ωB97M-V": -11.1, "PBE0-D3(BJ)": -10.0, "r²SCAN-D4": -10.2, "ωB97M(2)": -10.9, "CCSD(T)": -10.8}, "spread_across_methods_in_powers_of_ten": 1.0, "in_ωB97M-V": {"set_by": "the saddle", "ΔH_kJ_per_mol": 163, "log10_of_the_prefactor_of_exp(−ΔH/RT)_per_s": 3.8}}, "400 °C": {"log10_of_the_rate_per_s": {"ωB97M-V": -8.8, "PBE0-D3(BJ)": -7.9, "r²SCAN-D4": -8.0, "ωB97M(2)": -8.6, "CCSD(T)": -8.6}, "spread_across_methods_in_powers_of_ten": 0.9, "in_ωB97M-V": {"set_by": "the saddle", "ΔH_kJ_per_mol": 162, "log10_of_the_prefactor_of_exp(−ΔH/RT)_per_s": 3.8}}}, "species": [{"species": "MoOF4", "name": "tetrafluorooxomolybdenum", "formula": "F4MoO", "spin": "singlet", "starts_relaxed": {"by the learned potential": 16, "by DFT, until clearly higher": 3}, "in_PBE0-D3(BJ)": {"bonds_to_the_centre": [{"ligand": "O", "count": 1, "distances_Å": {"Mo–O": 1.636}, "bond_order": 2.0, "relaxed_force_constant_N_per_m": 984, "ligand's_intrinsic_charge_e": -0.4}, {"ligand": "F", "count": 4, "distances_Å": {"Mo–F": 1.833}, "bond_order": 0.76, "relaxed_force_constant_N_per_m": 451, "ligand's_intrinsic_charge_e": -0.44}], "angles_degrees": {"F–Mo–F": [86, 149], "F–Mo–O": [105, 106]}, "centre's_charge_e": {"intrinsic": 2.17, "Bader": 3.05}, "dipole_moment_D": 0.14, "highest_filled_level_eV": -11.95, "orbital_gap_eV": 6.98, "zero_point_energy_kJ_per_mol": 34.2, "entropy_at_298_K_J_per_mol_K": 335, "strongest_harmonic_infrared_bands_[cm⁻¹,km/mol]": [[241, 36], [265, 11], [305, 16], [730, 618], [1117, 136]], "atoms_Å": "Mo 0.000 0.000 0.000; O 0.064 -0.917 -1.353; F -1.021 -0.949 1.190; F 1.433 -0.521 1.017; F 0.984 1.500 -0.378; F -1.471 1.074 -0.206"}}, {"species": "H2", "name": "hydrogen", "formula": "H2", "smiles": "[H][H]", "spin": "singlet"}, {"species": "Mo(O)HF3", "name": "trifluorohydridooxomolybdenum", "formula": "HF3MoO", "spin": "singlet", "starts_relaxed": {"by the learned potential": 16, "by DFT, until clearly higher": 3}, "in_PBE0-D3(BJ)": {"bonds_to_the_centre": [{"ligand": "O", "count": 1, "distances_Å": {"Mo–O": 1.643}, "bond_order": 1.96, "relaxed_force_constant_N_per_m": 958, "ligand's_intrinsic_charge_e": -0.43}, {"ligand": "H", "count": 1, "distances_Å": {"Mo–H": 1.686}, "bond_order": 0.78, "relaxed_force_constant_N_per_m": 225, "ligand's_intrinsic_charge_e": -0.14}, {"ligand": "F", "count": 3, "distances_Å": {"Mo–F": 1.834}, "bond_order": 0.79, "relaxed_force_constant_N_per_m": 451, "ligand's_intrinsic_charge_e": -0.44}], "angles_degrees": {"F–Mo–F": [91, 150], "F–Mo–H": [78, 132], "F–Mo–O": [102, 121], "H–Mo–O": [107]}, "centre's_charge_e": {"intrinsic": 1.91, "Bader": 2.76}, "dipole_moment_D": 0.3, "highest_filled_level_eV": -10.01, "orbital_gap_eV": 5.49, "zero_point_energy_kJ_per_mol": 47.7, "entropy_at_298_K_J_per_mol_K": 329, "strongest_harmonic_infrared_bands_[cm⁻¹,km/mol]": [[610, 38], [716, 276], [749, 102], [1107, 154], [1991, 74]], "atoms_Å": "Mo 0.000 0.000 0.000; O -0.895 -1.000 -0.947; H 1.611 -0.455 -0.199; F 0.593 1.245 -1.209; F -0.803 1.311 1.015; F 0.283 -1.033 1.489"}}, {"species": "HF", "name": "hydrogen fluoride", "formula": "HF", "smiles": "F", "spin": "singlet"}], "run_times": ["search over shapes, conformers and spins, with the learned potential OrbMol-v2, 4 runs (2 to 6 atoms): 10 to 16 s each on 4 vCPUs (AMD EPYC).", "PBE0-D3(BJ) relaxations and vibrations, in the DFT code, 4 runs (2 to 6 atoms): 3 to 213 s each on 4 vCPUs (AMD EPYC).", "single points in four functionals, with PBE0's charges and bond orders, in the DFT code, 5 runs (2 to 8 atoms): 9 to 47 s each on 4 vCPUs (AMD EPYC).", "PBE0 single points without and with spin–orbit coupling, in the DFT code, 5 runs (2 to 8 atoms): 3 to 6 s each on 4 vCPUs (AMD EPYC).", "CCSD(T) in a triple-zeta basis, and MP2 in a quadruple-zeta one, in the DFT code, 2 runs (6 atoms): 25 to 38 s each on 8 vCPUs (AMD EPYC).", "CCSD(T) in a triple-zeta basis, and MP2 in a quadruple-zeta one, in the DFT code, 2 runs (2 atoms): 3 s each on 4 vCPUs (AMD EPYC).", "search for the saddle point, with the learned potential OrbMol-v2 (8 atoms): 64 s on 4 vCPUs (AMD EPYC).", "PBE0-D3(BJ) saddle search and vibrations, in the DFT code (8 atoms): 302 s on 4 vCPUs (AMD EPYC).", "CCSD(T) in a triple-zeta basis, and MP2 in a quadruple-zeta one, in the DFT code (8 atoms): 42 s on 16 vCPUs (AMD EPYC)."]}